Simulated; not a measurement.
{"material": "amorphous Nb₀.₉Ga₀.₁O₂.₄ on monolayer WS₂", "family": "amorphous insulators on monolayer channels", "design": {"channel": "WS2", "host": "Nb", "guest": "Ga", "share": 0.1, "nitrogen": 0}, "what": "one periodic stack of amorphous Nb₀.₉Ga₀.₁O₂.₄ and monolayer WS₂, with two interfaces", "formula": "Ga3Nb29W12H8O81S24", "method": "A stack is periodic, with one perfect trigonal prismatic sheet of 12 formula units between the two faces of a film of the insulator. The film was melted and quenched alone by the learned potential PET-MAD, with every mass set to 25 u, and four hydrogens on each face, which extra anions balance (two H₂O in an oxide). Restraints kept it within 21 Å, the anions apart, and each hydrogen on an anion near its face. That potential, with D3's dispersion, laid the sheet on the film and set the stack's height. Then r²SCAN+rVV10 relaxed its atoms for up to about eight steps at Γ, and r²SCAN at one other k-point lined up the sheet and the film's middle by the potentials at their atoms. The insulator's edges are medians over 6 cells of the glass alone, which PET-MAD quenched and r²SCAN relaxed. They are from PBE0 with 1/ε∞ of exact exchange, in one snapshot of PET-MAD's zero-point and 300 K vibrations. The sheet is cut from the 2H crystal, as r²SCAN+rVV10 relaxes that. Its edges are the free sheet's in HSE06, each moved as spin–orbit coupling moves r²SCAN's. The code is our DFT code, but for the crystal, the spin–orbit shifts and the glass's ε∞, which are VASP's.", "check_against_measurements": {"summary": "This method failed its check, against 20 barriers for holes by photoemission on MoS₂ and WS₂ of one or more layers. A change of insulator was 1.31 eV off (root mean square), where 0.5 was allowed and predicting no change gives 1.28. The values were 1.0 eV off, and the worst, one each of TiO₂ and ZnO, 2.5 eV. Three changes of channel on silica were 0.95 eV off, against 0.57. Six conduction edges by internal photoemission were from 0.4 eV too low to 1.4 eV too high. These figures are from before hydrogen was tethered to the anions in the melt. The channel's gap, which the barrier for electrons subtracts, is unchecked, as are the density, the permittivity and the bonds.", "properties": {}}, "caveats": ["The barriers rest on the dipoles of the film's faces, which the potential and the assumed amount of hydrogen set, and the standard errors leave that out. The potential feels no long-range field, and nothing keeps a film unpolarised. So a stack's barriers are for the film's middle, between faces whose own can differ by 2 eV. An insulator that is grown on a sheet may meet it quite differently, and its screening of the sheet's gap isn't included.", "A stack has a gap if r²SCAN gives it over 0.3 eV at its one k-point. The others are averaged in, and the mean is unsound if they are the majority.", "By our own rule, a cell is partly crystallised if its cations' strongest Bragg peak is over half a perfect crystal's. Glassy ones have 0.15 to 0.4 of it, and some lie between.", "The hybrid's gaps of these glasses can miss those of real films by about 2 eV either way. Silica's is 9.9 eV against a measured 8.9 (Afanas'ev and Stesmans, 2000).", "The quick quench leaves defects in some films, such as molecules of water, or silicon with under four anions."], "this_stack": {"electron_barrier_ev": 0.026, "hole_barrier_ev": 3.292, "r2scan_gap_at_one_k_point_ev": 1.565}, "mean_of_all_stacks": {"electron_barrier_ev": -0.02, "hole_barrier_ev": 3.338, "percent_with_a_gap": 100.0}, "partly_crystallised": false, "strongest_bragg_peak_of_the_cations": 0.25, "closest_pair_across_without_hydrogen": {"atoms": "S–O", "angstrom": 2.96}, "hydrogens_on_no_anion": 0, "oxygens_with_two_or_more_hydrogens": 1, "quench_ps": 13.8, "structure_from_learned_potential": {"lattice_angstrom": [[10.97, 0.0, 0.0], [-5.485, 9.5, 0.0], [0.0, 0.0, 25.875]], "sites_fractional": [["W", 0.1376, 0.6542, 0.0576], ["S", 0.8043, 0.3198, 0.9985], ["S", 0.8054, 0.323, 0.1185], ["W", 0.3047, 0.9878, 0.0586], ["S", 0.9714, 0.655, 0.9972], ["S", 0.9722, 0.6561, 0.1177], ["W", 0.1389, 0.1551, 0.059], ["S", 0.8039, 0.8223, 0.998], ["S", 0.805, 0.8214, 0.1188], ["W", 0.3049, 0.4874, 0.0585], ["S", 0.9715, 0.1541, 0.9991], ["S", 0.9711, 0.1549, 0.1191], ["W", 0.471, 0.8208, 0.0591], ["S", 0.1382, 0.4871, 0.9977], ["S", 0.1383, 0.4892, 0.1186], ["W", 0.4713, 0.3212, 0.0587], ["S", 0.1393, 0.9892, 0.9981], ["S", 0.1381, 0.9874, 0.1189], ["W", 0.6383, 0.6547, 0.0584], ["S", 0.3048, 0.3208, 0.9984], ["S", 0.3056, 0.3219, 0.1193], ["W", 0.8037, 0.9875, 0.059], ["S", 0.4718, 0.6553, 0.9983], ["S", 0.4716, 0.6544, 0.119], ["W", 0.6372, 0.1544, 0.0595], ["S", 0.306, 0.822, 0.998], ["S", 0.3024, 0.8192, 0.1181], ["W", 0.8053, 0.4888, 0.0579], ["S", 0.4719, 0.1547, 0.9986], ["S", 0.4706, 0.1546, 0.1193], ["W", 0.9712, 0.8219, 0.0579], ["S", 0.6378, 0.4876, 0.9979], ["S", 0.6391, 0.4881, 0.1186], ["W", 0.9722, 0.3217, 0.0588], ["S", 0.6362, 0.9884, 0.9998], ["S", 0.6375, 0.9879, 0.1198], ["Nb", 0.0097, 0.6038, 0.734], ["Nb", 0.6456, 0.943, 0.5731], ["O", 0.321, 0.8027, 0.4018], ["O", 0.8028, 0.755, 0.4511], ["O", 0.636, 0.3867, 0.3676], ["O", 0.0098, 0.0116, 0.4293], ["O", 0.0861, 0.498, 0.7014], ["O", 0.9786, 0.0791, 0.8247], ["O", 0.1353, 0.6413, 0.3012], ["O", 0.702, 0.2906, 0.5438], ["O", 0.9653, 0.4641, 0.5215], ["O", 0.4042, 0.9712, 0.7474], ["O", 0.1939, 0.9623, 0.4776], ["Nb", 0.7015, 0.2622, 0.651], ["O", 0.5479, 0.5279, 0.4317], ["Nb", 0.4791, 0.0811, 0.2664], ["O", 0.4724, 0.6872, 0.4684], ["O", 0.4202, 0.1978, 0.2559], ["O", 0.097, 0.3352, 0.5739], ["O", 0.0498, 0.7825, 0.3817], ["Nb", 0.0621, 0.6581, 0.553], ["O", 0.2148, 0.6847, 0.5017], ["Nb", 0.2465, 0.0396, 0.5441], ["O", 0.6498, 0.0852, 0.6258], ["O", 0.9336, 0.8152, 0.8233], ["O", 0.8831, 0.6161, 0.5833], ["O", 0.1555, 0.6483, 0.7847], ["O", 0.9806, 0.2387, 0.4887], ["O", 0.43, 0.7204, 0.7382], ["O", 0.5964, 0.1108, 0.3357], ["O", 0.4562, 0.1509, 0.4213], ["O", 0.5842, 0.82, 0.6382], ["O", 0.5915, 0.5318, 0.5403], ["O", 0.646, 0.7047, 0.846], ["Nb", 0.3855, 0.7908, 0.4729], ["O", 0.33, 0.9549, 0.3245], ["O", 0.4003, 0.794, 0.8386], ["O", 0.2275, 0.0687, 0.7257], ["O", 0.1409, 0.0323, 0.6241], ["O", 0.2208, 0.9415, 0.8327], ["O", 0.1444, 0.5872, 0.6009], ["O", 0.9522, 0.5231, 0.2211], ["O", 0.753, 0.9866, 0.9056], ["O", 0.0905, 0.2707, 0.3857], ["O", 0.7206, 0.0956, 0.521], ["O", 0.8861, 0.3191, 0.6196], ["Ga", 0.4481, 0.0044, 0.3828], ["O", 0.2309, 0.1897, 0.8146], ["O", 0.6682, 0.23, 0.7286], ["O", 0.6256, 0.5892, 0.66], ["O", 0.8775, 0.8119, 0.6472], ["O", 0.0884, 0.1166, 0.2915], ["O", 0.1737, 0.4165, 0.2824], ["O", 0.1087, 0.8244, 0.748], ["Nb", 0.0598, 0.1509, 0.5993], ["Nb", 0.0198, 0.4564, 0.2763], ["O", 0.472, 0.8703, 0.5422], ["Nb", 0.5064, 0.7201, 0.8051], ["O", 0.4983, 0.2118, 0.8046], ["O", 0.3974, 0.513, 0.8101], ["Nb", 0.0082, 0.8354, 0.4427], ["Nb", 0.1005, 0.1963, 0.4515], ["O", 0.5312, 0.9829, 0.4482], ["O", 0.3438, 0.5345, 0.6534], ["O", 0.8441, 0.6531, 0.733], ["O", 0.5719, 0.3383, 0.4801], ["Nb", 0.6104, 0.1742, 0.478], ["O", 0.3787, 0.9183, 0.2221], ["Nb", 0.4797, 0.3431, 0.4076], ["O", 0.7508, 0.257, 0.4302], ["O", 0.2928, 0.2792, 0.4542], ["Nb", 0.703, 0.3158, 0.7955], ["Nb", 0.7925, 0.0639, 0.846], ["Nb", 0.2869, 0.8415, 0.7954], ["O", 0.1047, 0.2557, 0.6628], ["Nb", 0.8926, 0.2871, 0.5442], ["Nb", 0.0502, 0.8949, 0.6794], ["O", 0.8891, 0.4636, 0.7842], ["O", 0.4797, 0.1678, 0.6594], ["O", 0.6527, 0.1644, 0.2309], ["O", 0.973, 0.9575, 0.734], ["O", 0.6415, 0.7064, 0.7493], ["O", 0.4525, 0.3577, 0.8864], ["O", 0.9895, 0.2712, 0.8861], ["O", 0.3557, 0.2554, 0.5733], ["Nb", 0.805, 0.6012, 0.6489], ["Nb", 0.7602, 0.6743, 0.7962], ["O", 0.9907, 0.7054, 0.4913], ["Nb", 0.1471, 0.4453, 0.6428], ["O", 0.4406, 0.1095, 0.533], ["O", 0.6532, 0.3963, 0.6191], ["O", 0.8366, 0.4634, 0.6841], ["Nb", 0.6334, 0.6648, 0.4863], ["Ga", 0.7262, 0.2861, 0.3614], ["O", 0.1094, 0.1062, 0.5307], ["O", 0.1788, 0.8564, 0.571], ["Nb", 0.1824, 0.2759, 0.3224], ["O", 0.6649, 0.932, 0.8024], ["O", 0.6865, 0.8164, 0.5374], ["Nb", 0.0915, 0.9872, 0.792], ["O", 0.3589, 0.3128, 0.3501], ["O", 0.744, 0.2151, 0.8426], ["O", 0.8918, 0.3795, 0.3283], ["O", 0.0347, 0.7117, 0.6658], ["Nb", 0.5199, 0.6724, 0.6815], ["O", 0.872, 0.0645, 0.592], ["Nb", 0.4241, 0.158, 0.7257], ["Nb", 0.5414, 0.3406, 0.5538], ["O", 0.4484, 0.3425, 0.7399], ["Ga", 0.1949, 0.7796, 0.3473], ["Nb", 0.4105, 0.3463, 0.8145], ["O", 0.9303, 0.2771, 0.2322], ["O", 0.6699, 0.477, 0.8152], ["H", 0.891, 0.4517, 0.1968], ["H", 0.7542, 0.1946, 0.2312], ["H", 0.9648, 0.2121, 0.2354], ["H", 0.2805, 0.8519, 0.2273], ["H", 0.5358, 0.42, 0.9057], ["H", 0.9854, 0.3569, 0.8873], ["H", 0.0013, 0.2501, 0.9219], ["H", 0.0557, 0.1705, 0.8353]]}, "structure_after_r2scan": {"lattice_angstrom": [[10.97, 0.0, 0.0], [-5.485, 9.5, 0.0], [0.0, 0.0, 25.875]], "sites_fractional": [["W", 0.0874, 0.649, 0.06], ["S", 0.7542, 0.3148, 0.0], ["S", 0.755, 0.3168, 0.1213], ["W", 0.2544, 0.9822, 0.0606], ["S", 0.9208, 0.6492, 0.9993], ["S", 0.9212, 0.6496, 0.1207], ["W", 0.0888, 0.1492, 0.0608], ["S", 0.754, 0.8152, 0.9997], ["S", 0.7543, 0.8156, 0.121], ["W", 0.2548, 0.4821, 0.0605], ["S", 0.922, 0.1494, 0.0007], ["S", 0.9206, 0.148, 0.121], ["W", 0.4209, 0.8156, 0.0607], ["S", 0.0879, 0.4819, 0.9997], ["S", 0.0888, 0.4833, 0.121], ["W", 0.4209, 0.315, 0.0607], ["S", 0.0882, 0.9828, 0.9998], ["S", 0.0876, 0.982, 0.1213], ["W", 0.5879, 0.6491, 0.0604], ["S", 0.2548, 0.3154, 0.9999], ["S", 0.2546, 0.3158, 0.1216], ["W", 0.7533, 0.9814, 0.0602], ["S", 0.4213, 0.6493, 0.9998], ["S", 0.4212, 0.6488, 0.1212], ["W", 0.5875, 0.1485, 0.0611], ["S", 0.2548, 0.816, 0.9997], ["S", 0.253, 0.8145, 0.1209], ["W", 0.7548, 0.4826, 0.0603], ["S", 0.4215, 0.1487, 0.0001], ["S", 0.4206, 0.1483, 0.1217], ["W", 0.9209, 0.8159, 0.0602], ["S", 0.5875, 0.4818, 0.9999], ["S", 0.5882, 0.4824, 0.1211], ["W", 0.9215, 0.3162, 0.0608], ["S", 0.5863, 0.9822, 0.0002], ["S", 0.5878, 0.9815, 0.1215], ["Nb", 0.0139, 0.6002, 0.731], ["Nb", 0.6651, 0.9493, 0.5771], ["O", 0.339, 0.8101, 0.4049], ["O", 0.8265, 0.763, 0.4581], ["O", 0.6745, 0.4019, 0.374], ["O", 0.0387, 0.0123, 0.4239], ["O", 0.0876, 0.4901, 0.7002], ["O", 0.9837, 0.0525, 0.8314], ["O", 0.1602, 0.658, 0.2994], ["O", 0.6918, 0.2826, 0.5606], ["O", 0.9603, 0.454, 0.5204], ["O", 0.4164, 0.969, 0.7396], ["O", 0.21, 0.9548, 0.4752], ["Nb", 0.7214, 0.2764, 0.6383], ["O", 0.5718, 0.5386, 0.4354], ["Nb", 0.5163, 0.0888, 0.2697], ["O", 0.5057, 0.7115, 0.4685], ["O", 0.4682, 0.2135, 0.2598], ["O", 0.1244, 0.3386, 0.5692], ["O", 0.0665, 0.7863, 0.3776], ["Nb", 0.0641, 0.6528, 0.5507], ["O", 0.2367, 0.6781, 0.5053], ["Nb", 0.2518, 0.0338, 0.5418], ["O", 0.6822, 0.0928, 0.6297], ["O", 0.9438, 0.7948, 0.8184], ["O", 0.8865, 0.6202, 0.5788], ["O", 0.1631, 0.6455, 0.7806], ["O", 0.0098, 0.2483, 0.4827], ["O", 0.4338, 0.726, 0.7409], ["O", 0.6275, 0.1227, 0.3418], ["O", 0.4809, 0.1645, 0.4249], ["O", 0.5854, 0.83, 0.6407], ["O", 0.5812, 0.5311, 0.5425], ["O", 0.6615, 0.7018, 0.8447], ["Nb", 0.4004, 0.7975, 0.4755], ["O", 0.3602, 0.97, 0.3282], ["O", 0.4124, 0.7954, 0.837], ["O", 0.2381, 0.0615, 0.7197], ["O", 0.1573, 0.0292, 0.6201], ["O", 0.2354, 0.9352, 0.8259], ["O", 0.1487, 0.5826, 0.5987], ["O", 0.9376, 0.5116, 0.2331], ["O", 0.7373, 0.9851, 0.9048], ["O", 0.1224, 0.2708, 0.382], ["O", 0.7439, 0.1102, 0.5241], ["O", 0.9158, 0.3241, 0.6162], ["Ga", 0.4743, 0.0163, 0.3867], ["O", 0.2327, 0.1824, 0.8073], ["O", 0.6725, 0.2377, 0.7215], ["O", 0.6383, 0.6145, 0.6572], ["O", 0.8935, 0.8208, 0.6436], ["O", 0.1366, 0.1516, 0.2811], ["O", 0.2109, 0.4439, 0.2874], ["O", 0.1186, 0.8194, 0.743], ["Nb", 0.0889, 0.1567, 0.597], ["Nb", 0.043, 0.4678, 0.2807], ["O", 0.4954, 0.8853, 0.5444], ["Nb", 0.5173, 0.7169, 0.806], ["O", 0.502, 0.2031, 0.7994], ["O", 0.4101, 0.5095, 0.8074], ["Nb", 0.025, 0.8331, 0.4395], ["Nb", 0.1283, 0.1973, 0.4474], ["O", 0.5456, 0.9952, 0.4531], ["O", 0.3478, 0.5403, 0.6538], ["O", 0.8467, 0.6495, 0.7265], ["O", 0.5973, 0.3508, 0.4866], ["Nb", 0.626, 0.1829, 0.4845], ["O", 0.4071, 0.927, 0.2263], ["Nb", 0.5111, 0.3554, 0.4093], ["O", 0.7699, 0.2659, 0.4385], ["O", 0.3183, 0.2821, 0.455], ["Nb", 0.7033, 0.3074, 0.7889], ["Nb", 0.7996, 0.0567, 0.8456], ["Nb", 0.3049, 0.8364, 0.7886], ["O", 0.1225, 0.2571, 0.6602], ["Nb", 0.9266, 0.2842, 0.5408], ["Nb", 0.0642, 0.8925, 0.6772], ["O", 0.8891, 0.469, 0.7803], ["O", 0.4905, 0.1675, 0.6495], ["O", 0.6903, 0.1602, 0.2361], ["O", 0.9836, 0.9517, 0.7326], ["O", 0.6421, 0.6993, 0.7485], ["O", 0.4471, 0.3398, 0.8809], ["O", 0.9891, 0.2568, 0.8856], ["O", 0.3453, 0.2541, 0.5734], ["Nb", 0.809, 0.6078, 0.646], ["Nb", 0.7653, 0.665, 0.7934], ["O", 0.0169, 0.6956, 0.4844], ["Nb", 0.1502, 0.4431, 0.6412], ["O", 0.4458, 0.1162, 0.5333], ["O", 0.6465, 0.4156, 0.6225], ["O", 0.8459, 0.4624, 0.6756], ["Nb", 0.6503, 0.6715, 0.4899], ["Ga", 0.7605, 0.2961, 0.3677], ["O", 0.1163, 0.096, 0.5255], ["O", 0.1822, 0.8481, 0.5681], ["Nb", 0.2254, 0.299, 0.3192], ["O", 0.6788, 0.9243, 0.8], ["O", 0.7037, 0.82, 0.544], ["Nb", 0.1017, 0.9778, 0.7899], ["O", 0.3994, 0.3336, 0.3512], ["O", 0.7555, 0.2078, 0.8324], ["O", 0.9306, 0.3844, 0.337], ["O", 0.0408, 0.7081, 0.6616], ["Nb", 0.522, 0.6787, 0.6823], ["O", 0.9002, 0.0742, 0.5883], ["Nb", 0.4368, 0.1545, 0.7166], ["Nb", 0.5363, 0.3432, 0.5587], ["O", 0.4536, 0.3344, 0.7343], ["Ga", 0.2225, 0.7926, 0.347], ["Nb", 0.4151, 0.3373, 0.8092], ["O", 0.9744, 0.2962, 0.2349], ["O", 0.6651, 0.4667, 0.8098], ["H", 0.8761, 0.4426, 0.2081], ["H", 0.792, 0.1922, 0.2343], ["H", 0.0159, 0.2364, 0.236], ["H", 0.3062, 0.8694, 0.227], ["H", 0.5213, 0.3838, 0.9062], ["H", 0.995, 0.3475, 0.8832], ["H", 0.9859, 0.2363, 0.9227], ["H", 0.059, 0.1447, 0.8422]]}, "definitions": "The barrier for holes is the channel's valence edge less the insulator's, and that for electrons is the insulator's conduction edge less the channel's. By our own rule, the glass's valence edge passes over one filled level for every 20 anions, which in oxides usually puts it 0.2 to 0.7 eV under the highest, and with nitrogen can put it further. Its conduction edge passes over up to as many empty levels that are spread over fewer than ten atoms.", "run_times": ["r²SCAN and HSE06 on the channel in our DFT code, 2 runs (3 to 12 atoms): 22 to 28 s each on 16 vCPUs (AMD EPYC, Intel Xeon).", "melt, quench and vibrations of the glass with PET-MAD, 6 runs (102 atoms): 2,081 to 2,597 s each on 4 vCPUs (AMD EPYC).", "r²SCAN relaxation of the glass in our DFT code, 6 runs (102 atoms): 242 to 1,016 s each on 16 vCPUs (AMD EPYC, Intel Xeon).", "levels of the glass in our DFT code, once with HSE06 and twice with dielectric-dependent PBE0, 6 runs (102 atoms): 358 to 429 s each on 16 vCPUs (AMD EPYC).", "melt and quench of the film with PET-MAD, 16 runs (121 atoms): 772 to 2,103 s each on 4 vCPUs (AMD EPYC, Intel Xeon).", "relaxation of the sheet on the film with PET-MAD and D3, 16 runs (157 atoms): 383 to 589 s each on 4 vCPUs (AMD EPYC, Intel Xeon).", "r²SCAN+rVV10 relaxation of the stack in our DFT code, 16 runs (157 atoms): 59 to 190 s each on 16 vCPUs (AMD EPYC, Intel Xeon)."]}